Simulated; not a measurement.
{"formula": "BaSrMgAsP", "space_group": "Cmc2_1", "property": "Seebeck coefficient against doping and temperature", "of": {"carriers": "electrons"}, "method": {"name": "Boltzmann equation at a constant relaxation time, on HSE06's bands with spin–orbit coupling, as our own script fitted them to its levels and r²SCAN's", "program": "The DFT code and BoltzTraP2 26.3.1", "known_error": "In our only tests with gaps over 1 eV in r²SCAN, on three oxides and TiCoSb, whose gaps reach 2.2 eV, it fell short of all 14 measured coefficients, typically by a third. Our checks add no k-points between the lines that a note describes, so a value can occasionally be off by several times what they show, above all where many bands cross near an edge, as in a supercell."}, "notes": ["Each mass is that of one parabolic band with as many electrons and the same conductivity or Seebeck coefficient.", "The values without an axis are for grains of all orientations side by side.", "While one sign of carrier conducts, the coefficient depends on how the relaxation time changes with energy, and not on its length. The second set of values has scattering in proportion to the density of states, which in doped crystals missed measurements by more, nearly always falling short, and sometimes had the wrong sign.", "Doping only moves the Fermi level in the static crystal's bands, which is crude at 10²¹ per cm³. Phonon drag and polarons are left out, and whether the crystal can be so doped or so heated isn't calculated.", "The remaining notes are on the crystal's structure and ground state.", "The gap in r²SCAN+rVV10 is typically 20 to 30% too narrow, by our tests."], "caution": "Some of these results are doubtful; see the notes after them.", "structure": {"cell": {"a": 4.484, "b": 17.455, "c": 7.426}, "sites": [["Ba", "4a", 0, 0.1996, 0], ["Sr", "4a", 0, 0.0311, 0.3045], ["Mg", "4a", 0, 0.409, 0.155], ["As", "4a", 0, 0.1649, 0.5683], ["P", "4a", 0, 0.4462, 0.5091]], "relaxed_in": "r²SCAN+rVV10", "starting_structure": "a calculated one from the Open Quantum Materials Database"}, "values": {"net_doping_per_cm3": [1e+18, 1e+19, 1e+20, 1e+21], "seebeck_coefficient_microvolt_per_K": {"300 K": [-391, -201, -63, -33], "600 K": [-483, -288, -119, -62], "900 K": [-545, -348, -172, -88]}, "seebeck_coefficient_with_scattering_by_density_of_states_microvolt_per_K": {"300 K": [-343, -158, -34, 2], "600 K": [-429, -235, -70, 18], "900 K": [-479, -283, -102, 12]}, "seebeck_coefficient_by_axis_microvolt_per_K": {"a": {"300 K": [-391, -202, -64, -30], "600 K": [-484, -289, -120, -57], "900 K": [-545, -348, -170, -80]}, "b": {"300 K": [-389, -200, -61, -3], "600 K": [-479, -283, -112, -22], "900 K": [-532, -335, -153, -49]}, "c": {"300 K": [-389, -200, -62, -53], "600 K": [-482, -288, -122, -90], "900 K": [-554, -359, -189, -122]}}, "conductivity_over_relaxation_time_1e18_per_ohm_m_s": {"300 K": [0.078, 0.77, 7.0, 41], "600 K": [0.073, 0.73, 6.7, 41], "900 K": [0.067, 0.67, 6.2, 40]}, "conductivity_over_relaxation_time_by_axis_1e18_per_ohm_m_s": {"a": {"300 K": [0.16, 1.6, 14, 82], "600 K": [0.15, 1.5, 14, 81], "900 K": [0.14, 1.4, 13, 78]}, "b": {"300 K": [0.034, 0.34, 3.0, 11], "600 K": [0.032, 0.31, 2.8, 11], "900 K": [0.028, 0.28, 2.5, 10]}, "c": {"300 K": [0.041, 0.41, 3.7, 31], "600 K": [0.039, 0.38, 3.5, 31], "900 K": [0.036, 0.36, 3.4, 31]}}, "undoped_seebeck_coefficient_microvolt_per_K": {"900 K": -381}, "undoped_seebeck_coefficient_with_scattering_by_density_of_states_microvolt_per_K": {"900 K": -732}, "undoped_seebeck_coefficient_by_axis_microvolt_per_K": {"a": {"900 K": -648}, "b": {"900 K": -217}, "c": {"900 K": 107}}, "undoped_conductivity_over_relaxation_time_1e18_per_ohm_m_s": {"900 K": 0.00038}, "undoped_conductivity_over_relaxation_time_by_axis_1e18_per_ohm_m_s": {"a": {"900 K": 0.00065}, "b": {"900 K": 0.00017}, "c": {"900 K": 0.0003}}, "undoped_carriers_of_each_sign_per_cm3": {"900 K": 3900000000000000.0}, "fermi_level_above_the_conduction_band_bottom_eV": {"300 K": [-0.05, 0.02, 0.16, 0.5], "600 K": [-0.16, -0.03, 0.14, 0.49], "900 K": [-0.29, -0.11, 0.11, 0.47]}, "conductivity_mass_in_electron_masses": {"300 K": [0.36, 0.37, 0.4, 0.68], "600 K": [0.39, 0.39, 0.42, 0.69], "900 K": [0.42, 0.42, 0.46, 0.71]}, "seebeck_mass_in_electron_masses": {"300 K": [0.45, 0.45, 0.46, 1.1], "600 K": [0.46, 0.46, 0.48, 1.1], "900 K": [0.5, 0.5, 0.54, 1.0]}, "highest_power_factor_over_relaxation_time_1e10_W_per_m_K2_s": {"300 K": 4.6, "600 K": 16, "900 K": 31}, "doping_at_that_power_factor_per_cm3": {"300 K": 1e+21, "600 K": 1e+21, "900 K": 1e+21}, "seebeck_coefficient_at_that_power_factor_microvolt_per_K": {"300 K": -33, "600 K": -62, "900 K": -88}, "with_a_coefficient_of_at_least_100_microvolt_per_K": {"highest_power_factor_over_relaxation_time_1e10_W_per_m_K2_s": {"300 K": 3.5, "600 K": 9.6, "900 K": 25}, "doping_at_that_power_factor_per_cm3": {"300 K": 3e+19, "600 K": 8e+19, "900 K": 5e+20}, "seebeck_coefficient_at_that_power_factor_microvolt_per_K": {"300 K": -136, "600 K": -133, "900 K": -100}}, "gap_of_these_bands_eV": 1.54}, "ground_state": {"method": "r²SCAN+rVV10", "program": "dft", "energy_above_hull_meV_per_atom": 3, "magnetic_order": "none"}, "notes_on_the_results": {"notes": ["The bands are r²SCAN's, corrected by a fit to HSE06's own levels at 42 k-points. Near the edges the fit misses a point that is left out of it by about 2 meV, on average.", "The bands have a gap of 1.54 eV, against a gap of 1.27 eV in r²SCAN with spin–orbit coupling.", "Within 0.3 eV of their bottom, the conduction bands have minima at the zone-boundary point k = (0, 1, 0) (one valley). Here k is in the reciprocal axes of the conventional cell. Valleys with a barrier of under 15 meV between them count as one. Where two bands cross, the interpolation can make the crossing look like a valley.", "The sums count the calculated bands' states within 1.2 eV of the band edges, with BoltzTraP2's limit on the Fermi function's argument (fd._FD_XMAX) set to 60. For the second set, our script finds the mean squared velocity at each energy in bins of 0.005 meV, on up to eight randomly shifted k-meshes.", "BoltzTraP2 interpolated the bands from 309 k-points that symmetry leaves distinct, and misses further points near the edges by about 1 meV. The crystal's lattice planes lie up to 8.7 Å apart, so each k-point near a band edge was put on a line of 16 across the zone, at right angles to those planes. As a check, the sums were repeated with lines of half as many, and with a Fourier series that is smoother from one line to the next, each time with other random shifts. That changes the given tables of Seebeck coefficients and conductivities by 3% or less, with a coefficient's size taken as at least 86 μV/K and at most 500.", "The undoped values hang on the gap, and the coefficient above all on the assumption that electrons and holes have the same relaxation time. At 900 K they hold only for a perfect crystal, since a real one's defects can outnumber so few carriers. At 300 and 600 K so few carriers cross the gap that they aren't given.", "The highest power factor is sought among the dopings of 10¹⁷ to 10²¹ per cm³ that give the coefficient the carriers' own sign, and leave the Fermi level within 0.5 eV of the gap. At 300, 600 and 900 K it is still rising at one of those limits. At 300, 600 and 900 K its coefficient is under 100 μV/K in size, so the carriers' own conduction of heat would leave a poor thermoelectric."]}, "run_times": {"this_property": ["r²SCAN single point, 2 runs (10 atoms): 10 s (36 k-points) and 21 s (160 k-points) on 4 vCPUs (AMD EPYC).", "r²SCAN single point with band energies, 2 runs (10 atoms, 36 k-points): 17 s (bands at 8 k-points) and 27 s (bands at 62 k-points) on 4 vCPUs (AMD EPYC).", "r²SCAN+SOC single point with band energies, 5 runs (10 atoms, 36 k-points): from 21 s (bands at 12 k-points) to 54 s (bands at 90 k-points) on 16 vCPUs (Intel Xeon), summing to 3.0 min.", "Gaussian-process model of a hybrid's correction to the bands, 3 runs: 1 to 2 s each on 4 vCPUs (Intel Xeon), summing to 5 s.", "HSE06+SOC single point with band energies, 3 runs (10 atoms, 36 k-points, light settings): from 3.9 min (bands at 9 k-points) to 5.2 min (bands at 12 k-points) on 16 vCPUs (Intel Xeon), summing to 14 min.", "r²SCAN+SOC single point with band energies, 2 runs (10 atoms, 36 k-points, bands at 80 k-points): 60 to 61 s each on 16 vCPUs (Intel Xeon).", "BoltzTraP2, band interpolation and Boltzmann transport, 3 runs (10 atoms, 20 bands): from 17 s to 22 s (both of those: 309 irreducible k-points) on 4 vCPUs (AMD EPYC), summing to 56 s.", "BoltzTraP2, band interpolation and search for valleys (10 atoms, 20 bands, 155 irreducible k-points): 3 s on 4 vCPUs (AMD EPYC).", "Together these used 5.2 vCPU-hours."]}}